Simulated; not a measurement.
{"material": "amorphous Zr₀.₇Nb₀.₃O₂.₁₅ on SiGe₃", "family": "amorphous insulators on silicon, germanium and other cubic channels", "design": {"channel": "SiGe3", "host": "Zr", "guest": "Nb", "share": 0.3, "nitrogen": 0}, "what": "one cell of amorphous Zr₀.₇Nb₀.₃O₂.₁₅", "formula": "Nb10Zr23O71", "method": "Quenched from the melt with the learned potential PET-MAD, which also gave the vibrations, and relaxed with its cell in r²SCAN (our DFT code). The gap with vibrations is from one snapshot, so its difference from the gap at rest is noisy. A gap is at Γ. It passes over one filled level for every 20 anions, and up to as many empty ones that are spread over fewer than ten atoms. The optical permittivity is from r²SCAN in VASP.", "check_against_measurements": {"summary": "This method failed its check, against internal photoemission from one group on 12 channels and photoemission from seven groups on silicon. Between channels, a change in the insulator's conduction edge over the channel's valence edge was 0.68 eV off (root mean square), where 0.5 was allowed and predicting no change gives 0.70. A change of insulator was 0.69 eV off for electrons, against 0.64, and 0.87 for holes, against 0.92. Without silica, both were about twice as far off as predicting no change. Against internal photoemission, the conduction edges of insulators other than silica lay 0.5 eV too low on silicon, on average, and 0.5 eV too high on germanium. Barriers for holes were 0.7 eV too high on average, and Al₂O₃'s and HfO₂'s on silicon 0.9 to 2.3 eV too high. Nine of the alloy channels weren't compared, SiGe among them. The channel's gap, which the barrier for electrons subtracts, is unchecked, as are the density, the permittivity and the bonds.", "properties": {}}, "caveats": ["By our own rule, a cell is partly crystallised if its cations' strongest Bragg peak is over half a perfect crystal's. Glassy ones have 0.15 to 0.4 of it, and some lie between.", "The hybrid's gaps of these glasses can miss those of real films by about 2 eV either way. Silica's is 9.9 eV against a measured 8.9 (Afanas'ev and Stesmans, 2000)."], "quench_ps": 14.7, "partly_crystallised": false, "density_g_cm3": 4.874, "optical_permittivity_zz": 4.43, "gap_ev": {"r2scan": 3.648, "hse06": 4.706, "dielectric_dependent_pbe0": 5.252, "dielectric_dependent_pbe0_with_vibrations": 5.139}, "cations": {"Nb": {"anions_around": 5.8, "median_bond_angstrom": 1.968}, "Zr": {"anions_around": 6.609, "median_bond_angstrom": 2.142}}, "largest_force_left_ev_angstrom": 0.028, "structure_from_learned_potential": {"lattice_angstrom": [[11.268, 0.0, 0.0], [0.0, 11.268, 0.0], [0.0, 0.0, 11.268]], "sites_fractional": [["O", 0.8975, 0.9966, 0.7357], ["Nb", 0.0747, 0.3549, 0.8995], ["Zr", 0.7263, 0.0833, 0.655], ["O", 0.5914, 0.1062, 0.0734], ["Nb", 0.36, 0.1646, 0.2912], ["O", 0.1228, 0.5146, 0.926], ["O", 0.4003, 0.6777, 0.3963], ["Nb", 0.2708, 0.5177, 0.0054], ["O", 0.6416, 0.9448, 0.737], ["O", 0.9749, 0.8729, 0.9142], ["Zr", 0.0274, 0.8619, 0.7424], ["O", 0.4904, 0.6613, 0.6307], ["O", 0.4284, 0.8426, 0.7993], ["O", 0.689, 0.7283, 0.6038], ["O", 0.9148, 0.4166, 0.9616], ["Zr", 0.5257, 0.9362, 0.1147], ["O", 0.7075, 0.3183, 0.0028], ["O", 0.5617, 0.4899, 0.4466], ["Zr", 0.0663, 0.2091, 0.2013], ["O", 0.1744, 0.7085, 0.0223], ["O", 0.595, 0.6428, 0.1957], ["Zr", 0.8195, 0.797, 0.5019], ["O", 0.1614, 0.2036, 0.8344], ["O", 0.8455, 0.0368, 0.043], ["O", 0.6891, 0.3719, 0.2232], ["O", 0.4676, 0.0144, 0.2824], ["O", 0.3817, 0.2424, 0.44], ["O", 0.2776, 0.8206, 0.5651], ["O", 0.3907, 0.0199, 0.5485], ["O", 0.0166, 0.3639, 0.7342], ["Zr", 0.3206, 0.8071, 0.9545], ["Zr", 0.5902, 0.7618, 0.7526], ["Zr", 0.5399, 0.0724, 0.8739], ["O", 0.7708, 0.0759, 0.2996], ["O", 0.6127, 0.1583, 0.4959], ["O", 0.0781, 0.2302, 0.5527], ["O", 0.4752, 0.4606, 0.0648], ["Zr", 0.304, 0.9326, 0.6964], ["O", 0.2813, 0.3678, 0.9364], ["Zr", 0.636, 0.3403, 0.3898], ["O", 0.7327, 0.5617, 0.0496], ["O", 0.7847, 0.4732, 0.7294], ["O", 0.2224, 0.805, 0.3187], ["O", 0.3172, 0.3079, 0.6368], ["O", 0.8696, 0.8176, 0.3247], ["Zr", 0.295, 0.178, 0.9658], ["Nb", 0.8216, 0.1962, 0.98], ["O", 0.5401, 0.849, 0.4449], ["O", 0.6068, 0.6163, 0.8731], ["Zr", 0.4387, 0.1807, 0.6148], ["Nb", 0.0056, 0.7284, 0.0241], ["O", 0.6643, 0.8875, 0.221], ["Zr", 0.245, 0.6234, 0.326], ["Zr", 0.8663, 0.9576, 0.2074], ["O", 0.371, 0.6235, 0.9296], ["Zr", 0.3599, 0.8786, 0.425], ["O", 0.267, 0.5397, 0.1733], ["O", 0.3931, 0.0077, 0.975], ["Zr", 0.8456, 0.4252, 0.1359], ["O", 0.8293, 0.8052, 0.0772], ["O", 0.0198, 0.048, 0.2625], ["O", 0.9578, 0.6558, 0.8766], ["O", 0.1903, 0.0859, 0.1115], ["O", 0.3643, 0.2326, 0.1364], ["Zr", 0.031, 0.155, 0.7093], ["Nb", 0.5557, 0.6612, 0.4808], ["O", 0.0406, 0.8596, 0.1471], ["O", 0.7827, 0.3548, 0.4882], ["Nb", 0.5506, 0.6056, 0.0392], ["O", 0.3056, 0.8823, 0.1235], ["O", 0.6219, 0.9182, 0.9596], ["Zr", 0.6328, 0.0097, 0.3792], ["Nb", 0.8746, 0.3848, 0.6269], ["O", 0.951, 0.2033, 0.8811], ["Nb", 0.99, 0.5107, 0.3688], ["Zr", 0.2162, 0.318, 0.4943], ["Zr", 0.7982, 0.5811, 0.8758], ["O", 0.2019, 0.2472, 0.3157], ["O", 0.8398, 0.5377, 0.2959], ["O", 0.9434, 0.607, 0.1158], ["O", 0.7661, 0.7579, 0.8248], ["Zr", 0.5511, 0.2808, 0.1002], ["O", 0.8912, 0.2425, 0.1341], ["O", 0.3762, 0.0914, 0.7664], ["Zr", 0.7938, 0.9217, 0.9013], ["O", 0.005, 0.3844, 0.2594], ["O", 0.5272, 0.2344, 0.2798], ["O", 0.1125, 0.2873, 0.0492], ["O", 0.0614, 0.6477, 0.3303], ["Nb", 0.1738, 0.9393, 0.2083], ["O", 0.7086, 0.6859, 0.3977], ["O", 0.9599, 0.7768, 0.6041], ["O", 0.1983, 0.8418, 0.8209], ["O", 0.7561, 0.9638, 0.516], ["O", 0.9624, 0.499, 0.5339], ["O", 0.4669, 0.2307, 0.9355], ["O", 0.1262, 0.0034, 0.6784], ["Zr", 0.7646, 0.6971, 0.2178], ["O", 0.8563, 0.2137, 0.6575], ["O", 0.1826, 0.4811, 0.425], ["O", 0.5845, 0.1794, 0.7187], ["O", 0.4825, 0.7663, 0.0462], ["O", 0.7327, 0.105, 0.8621], ["O", 0.2594, 0.024, 0.3406]]}, "structure_after_r2scan": {"lattice_angstrom": [[11.479, 0.059, -0.067], [0.059, 11.13, 0.071], [-0.067, 0.071, 11.104]], "sites_fractional": [["O", 0.893, 0.9869, 0.7311], ["Nb", 0.0417, 0.3593, 0.9003], ["Zr", 0.727, 0.0822, 0.6562], ["O", 0.6499, 0.1207, 0.0611], ["Nb", 0.375, 0.1603, 0.2927], ["O", 0.1404, 0.4899, 0.8757], ["O", 0.3943, 0.6834, 0.3937], ["Nb", 0.2488, 0.4884, 0.0119], ["O", 0.6164, 0.9485, 0.727], ["O", 0.9835, 0.8679, 0.9138], ["Zr", 0.0233, 0.8487, 0.7368], ["O", 0.4792, 0.6741, 0.6342], ["O", 0.4125, 0.8372, 0.8021], ["O", 0.6801, 0.72, 0.6072], ["O", 0.9035, 0.4359, 0.9605], ["Zr", 0.5382, 0.9013, 0.1162], ["O", 0.7177, 0.3321, 0.0141], ["O", 0.5459, 0.4967, 0.4462], ["Zr", 0.0811, 0.2292, 0.1981], ["O", 0.1623, 0.672, 0.0213], ["O", 0.5909, 0.7097, 0.1717], ["Zr", 0.8071, 0.7918, 0.504], ["O", 0.1461, 0.2128, 0.8535], ["O", 0.8613, 0.0288, 0.0491], ["O", 0.6921, 0.3696, 0.2416], ["O", 0.4721, 0.9989, 0.2716], ["O", 0.4049, 0.2553, 0.4355], ["O", 0.2628, 0.8316, 0.5406], ["O", 0.3831, 0.0249, 0.5463], ["O", 0.0022, 0.362, 0.7273], ["Zr", 0.2956, 0.7687, 0.9313], ["Zr", 0.5832, 0.7704, 0.7539], ["Zr", 0.554, 0.0671, 0.8825], ["O", 0.7932, 0.0853, 0.3116], ["O", 0.6158, 0.1599, 0.507], ["O", 0.0994, 0.2232, 0.563], ["O", 0.5064, 0.462, 0.1008], ["Zr", 0.2938, 0.9271, 0.6848], ["O", 0.3134, 0.3516, 0.9611], ["Zr", 0.6172, 0.3393, 0.4017], ["O", 0.7257, 0.5674, 0.068], ["O", 0.7746, 0.4759, 0.7414], ["O", 0.2518, 0.8119, 0.2625], ["O", 0.3297, 0.3068, 0.639], ["O", 0.8721, 0.8113, 0.3307], ["Zr", 0.3136, 0.1687, 0.9554], ["Nb", 0.8064, 0.1863, 0.9943], ["O", 0.5352, 0.8513, 0.4425], ["O", 0.5969, 0.6242, 0.8837], ["Zr", 0.4455, 0.1771, 0.6219], ["Nb", 0.0024, 0.7204, 0.0308], ["O", 0.6872, 0.9046, 0.2263], ["Zr", 0.244, 0.6259, 0.3196], ["Zr", 0.8787, 0.9598, 0.219], ["O", 0.3677, 0.5913, 0.947], ["Zr", 0.363, 0.8811, 0.4066], ["O", 0.2688, 0.5218, 0.1821], ["O", 0.4317, 0.0194, 0.0142], ["Zr", 0.8385, 0.4255, 0.1482], ["O", 0.8351, 0.8008, 0.0758], ["O", 0.0368, 0.0563, 0.2446], ["O", 0.9523, 0.6517, 0.8814], ["O", 0.1932, 0.1194, 0.0973], ["O", 0.3848, 0.2304, 0.1441], ["Zr", 0.0274, 0.1563, 0.7152], ["Nb", 0.5472, 0.6674, 0.4838], ["O", 0.0389, 0.8526, 0.1545], ["O", 0.7573, 0.368, 0.5005], ["Nb", 0.5327, 0.6108, 0.0403], ["O", 0.2282, 0.9071, 0.0253], ["O", 0.6279, 0.9006, 0.961], ["Zr", 0.6419, 0.0273, 0.3665], ["Nb", 0.859, 0.3913, 0.6309], ["O", 0.9289, 0.2085, 0.8819], ["Nb", 0.9948, 0.5206, 0.3759], ["Zr", 0.2257, 0.3187, 0.4957], ["Zr", 0.7907, 0.5826, 0.8892], ["O", 0.2163, 0.2505, 0.3184], ["O", 0.8439, 0.5454, 0.3039], ["O", 0.9437, 0.5957, 0.1205], ["O", 0.7624, 0.7583, 0.824], ["Zr", 0.5651, 0.2769, 0.1036], ["O", 0.9046, 0.2487, 0.1263], ["O", 0.3742, 0.0869, 0.7836], ["Zr", 0.8076, 0.9137, 0.9075], ["O", 0.0003, 0.3805, 0.2829], ["O", 0.5553, 0.199, 0.2834], ["O", 0.1123, 0.3565, 0.0633], ["O", 0.0696, 0.6587, 0.3306], ["Nb", 0.1716, 0.9497, 0.1756], ["O", 0.6962, 0.6863, 0.3934], ["O", 0.95, 0.7663, 0.6], ["O", 0.1905, 0.7976, 0.7828], ["O", 0.7474, 0.9612, 0.5143], ["O", 0.9483, 0.5037, 0.537], ["O", 0.4877, 0.2298, 0.9408], ["O", 0.1244, 0.0001, 0.6948], ["Zr", 0.763, 0.7013, 0.2199], ["O", 0.857, 0.2124, 0.6456], ["O", 0.1785, 0.4847, 0.4308], ["O", 0.5877, 0.1824, 0.7285], ["O", 0.4336, 0.766, 0.0532], ["O", 0.7402, 0.0883, 0.8572], ["O", 0.2669, 0.0261, 0.3155]]}, "run_times": ["r²SCAN and HSE06 on the channel's crystal in our DFT code (8 atoms): 227 s on 16 vCPUs (AMD EPYC).", "melt, quench and vibrations of the glass with PET-MAD, 6 runs (104 atoms): 1,535 to 2,185 s each on 4 vCPUs (AMD EPYC).", "r²SCAN relaxation of the glass in our DFT code, 6 runs (104 atoms): 171 to 678 s each on 16 vCPUs (AMD EPYC, Intel Xeon).", "levels of the glass in our DFT code, once with HSE06 and twice with dielectric-dependent PBE0, 6 runs (104 atoms): 225 to 460 s each on 16 vCPUs (AMD EPYC, Intel Xeon).", "melt and quench of the insulator on the channel with PET-MAD, 10 runs (230 atoms): 650 to 1,394 s each on 16 vCPUs (AMD EPYC, Intel Xeon).", "r²SCAN relaxation of the stack in our DFT code, 10 runs (230 atoms): 234 to 613 s each on 16 vCPUs (AMD EPYC, Intel Xeon)."]}